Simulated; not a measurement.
{"formula": "ScPdSb", "space_group": "F-43m", "property": "Seebeck coefficient against doping and temperature", "of": {"carriers": "electrons"}, "method": {"name": "Boltzmann equation at a constant relaxation time, on r²SCAN's bands with spin–orbit coupling", "program": "The DFT code and BoltzTraP2 26.3.1", "known_error": "In our tests on 18 doped crystals with gaps under 1 eV in r²SCAN, it missed 76 measured coefficients by 24 μV/K in the median, and nine in ten by under 100."}, "notes": ["BoltzTraP2 interpolated the bands from 156 k-points that symmetry leaves distinct, and misses further points near the edges by about 1 meV.", "In an intermetallic compound of a transition metal, HSE06 can make the gap far too wide.", "The undoped values hang on the gap, and the coefficient above all on the assumption that electrons and holes have the same relaxation time.", "Each mass is that of one parabolic band with as many electrons and the same conductivity or Seebeck coefficient. Those are of the electrons alone, and count the undoped crystal's own among them.", "While one sign of carrier conducts, the coefficient depends on how the relaxation time changes with energy, and not on its length. The second set of values has scattering in proportion to the density of states, which in doped crystals missed measurements by more, nearly always falling short, and sometimes had the wrong sign.", "Doping only moves the Fermi level in the static crystal's bands, which is crude at 10²¹ per cm³. Phonon drag and polarons are left out, and whether the crystal can be so doped or so heated isn't calculated."], "caution": "Some of these results are doubtful; see the notes after them.", "values": {"net_doping_per_cm3": [1e+18, 1e+19, 1e+20, 1e+21], "seebeck_coefficient_microvolt_per_K": {"300 K": [-515, -415, -222, -67], "600 K": [40, -148, -290, -120], "900 K": [37, 1, -228, -157]}, "seebeck_coefficient_with_scattering_by_density_of_states_microvolt_per_K": {"300 K": [-142, -372, -190, -48], "600 K": [235, 168, -218, -91], "900 K": [172, 165, -7, -120]}, "conductivity_over_relaxation_time_1e18_per_ohm_m_s": {"300 K": [0.039, 0.35, 3.6, 36], "600 K": [0.78, 0.79, 3.6, 36], "900 K": [3.3, 3.3, 4.6, 35]}, "undoped_seebeck_coefficient_microvolt_per_K": {"300 K": 148, "600 K": 61, "900 K": 40}, "undoped_seebeck_coefficient_with_scattering_by_density_of_states_microvolt_per_K": {"300 K": 446, "600 K": 238, "900 K": 173}, "undoped_conductivity_over_relaxation_time_1e18_per_ohm_m_s": {"300 K": 0.021, "600 K": 0.79, "900 K": 3.3}, "undoped_carriers_of_each_sign_per_cm3": {"300 K": 1.9e+17, "600 K": 7.7e+18, "900 K": 3.4e+19}, "fermi_level_above_the_conduction_band_bottom_eV": {"300 K": [-0.12, -0.06, 0.01, 0.14], "600 K": [-0.18, -0.16, -0.05, 0.13], "900 K": [-0.21, -0.2, -0.11, 0.11]}, "conductivity_mass_in_electron_masses": {"300 K": [0.8, 0.8, 0.79, 0.78], "600 K": [0.79, 0.79, 0.79, 0.79], "900 K": [0.79, 0.79, 0.79, 0.8]}, "seebeck_mass_in_electron_masses": {"300 K": [2.5, 2.5, 2.5, 2.3], "600 K": [2.4, 2.4, 2.4, 2.2], "900 K": [2.3, 2.3, 2.3, 2.2]}, "highest_power_factor_over_relaxation_time_1e10_W_per_m_K2_s": {"300 K": 21, "600 K": 52, "900 K": 87}, "doping_at_that_power_factor_per_cm3": {"300 K": 3e+20, "600 K": 7e+20, "900 K": 1e+21}, "seebeck_coefficient_at_that_power_factor_microvolt_per_K": {"300 K": -140, "600 K": -146, "900 K": -157}, "gap_of_these_bands_eV": 0.27}, "structure": {"cell": {"a": 6.342}, "sites": [["Sc", "4a", 0, 0, 0], ["Pd", "4c", 0.25, 0.25, 0.25], ["Sb", "4b", 0.5, 0.5, 0.5]], "relaxed_in": "r²SCAN", "starting_structure": "a calculated one from the Materials Project"}, "ground_state": {"method": "r²SCAN", "program": "dft", "energy_above_hull_meV_per_atom": 0, "magnetic_order": "none"}, "notes_on_the_results": {"notes": ["The undoped crystal's own electrons and holes change the coefficient by 10 μV/K or more up to 10¹⁸ per cm³ at 300 K, up to 10¹⁹ at 600 K and up to 10²⁰ at 900 K, and the second set's often at heavier doping and lower temperature too. Those values, of which some even have their sign reversed, hang on the gap, and on giving electrons and holes the same relaxation time. HSE06 gives these bands a gap of 0.40 eV.", "The bands have a gap of 0.27 eV, against a gap of 0.33 eV without spin–orbit coupling.", "Within 0.3 eV of their bottom, the conduction bands have minima at X (3 valleys). Valleys with a barrier of under 15 meV between them count as one.", "The highest power factor is sought among the dopings of 10¹⁷ to 10²¹ per cm³ that give the coefficient the carriers' own sign, and leave the Fermi level within 0.5 eV of the gap. At 900 K it is still rising at one of those limits.", "The remaining notes are on the crystal's structure and ground state.", "Without spin–orbit coupling, a narrow gap in r²SCAN of a compound of Sb, Te, Hg or Tl can be too wide as well as too narrow."]}, "run_times": {"this_property": ["r²SCAN+SOC single point with band energies, 4 runs (3 atoms, 7×7×7 k-mesh): from 11 s (bands at 5 k-points) to 23 s (bands at 85 k-points) on 4 vCPUs (Intel Xeon), summing to 76 s.", "BoltzTraP2, band interpolation and Boltzmann transport (3 atoms, 12 bands, 156 irreducible k-points): 21 s on 4 vCPUs (AMD EPYC).", "BoltzTraP2, band interpolation and search for valleys (3 atoms, 12 bands, 156 irreducible k-points): 26 s on 4 vCPUs (AMD EPYC).", "Together these used 8.2 vCPU-minutes."]}}